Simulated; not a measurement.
{"material": "amorphous SiO₂/largely crystalline HfO₂ with an oxide layer of 75% W and 25% Lu", "family": "dipole layers between amorphous silica and largely crystalline hafnia", "design": {"dopant": "Lu", "codopant": "W", "share": 75}, "added_cations_1e14_per_cm2": {"Lu": 1.81, "W": 5.44}, "method": "Learned potentials made this structure. NEP89 quenched the two films, and PET-MAD relaxed them, and then, with every mass set to 25 u, melted the middle of the stack at 5000 K, held it at 3200 K for 4.5 ps, cooled it to 1400 K in 9 ps and then to 100 K, and relaxed it. r²SCAN at 500 eV (PAW, Γ point, dipole correction) then relaxed it for up to 12 steps, towards 0.12 eV/Å. Atoms tagged 0 stayed where the potentials put them, and those tagged 2 moved as one body. The undoped stacks' and crystalline oxides' values were calculated beforehand in the DFT code, with the same PAW files. A threshold shift is the vacuum step of a blank, which is the same stack with a layer of HfO₂, less this stack's.", "check_against_measurements": "This method missed its check: for six elements, differences between mean shifts were 0.32 V off, where 0.25 was allowed and predicting no change gives 0.44. That supports a large change's direction, and not its size. The other quantities are unchecked. No measured shift was compared for Lu. No measured shift was compared for W.", "limits": "There is no silicon channel, gate metal or fixed charge, and the layer was put at the interface by hand. The potentials have no explicit long-range electrostatics. PET-MAD's energies favour large dipoles more than r²SCAN's do, so it probably exaggerates differences between layers. The slab's free faces can set its gap. The melt's height is fixed by an assumed volume for each oxide, which the added thickness mostly repeats.", "note": "This is one small glass. Its step scatters from glass to glass by 0.6 to 1.2 V, depending on the layer, so only the mean of many is a prediction. A state's shares are as the DFT code divides it among the atoms, and another division would give other shares.", "zero_of_the_shifts": "The blank only adds HfO₂ to HfO₂, which should shift nothing, yet its vacuum step lies 0.26 ± 0.05 V from that of the stack with no layer, for an unknown cause. So the zero of these shifts is unsure by about that much, and those from the blank were mostly more negative than the measured ones. This layer's mean shift is negative from the blank and positive from the stack with no layer, so the calculation doesn't show which way it moves a threshold.", "threshold_shift_of_all_cells_V": {"mean": -0.038, "standard_error": 0.074, "cells": 126, "mean_from_the_stack_with_no_layer": 0.243}, "r2SCAN": {"vacuum_step_hafnia_less_silica_eV": -2.788, "slab_gap_eV": 2.857, "highest_filled_state_shares": {"O": 0.96, "Si": 0.03, "Hf": 0.0, "W": 0.0, "Lu": 0.0}, "lowest_empty_state_shares": {"O": 0.39, "Si": 0.0, "Hf": 0.05, "W": 0.54, "Lu": 0.02}, "threshold_shift_V": 1.436, "largest_force_left_eV_per_angstrom": 0.072, "dopants": {"Lu": {"effective_coordination_number": 5.1, "oxygen_bond_angstrom": 2.17, "share_of_its_oxygens_on_Si": 0.18, "share_of_its_oxygens_on_Hf": 0.18}, "W": {"effective_coordination_number": 4.19, "oxygen_bond_angstrom": 1.81, "share_of_its_oxygens_on_Si": 0.12, "share_of_its_oxygens_on_Hf": 0.36}}, "Si_O_Si_bridges": 46, "oxygens_on_one_Si": 5, "O_O_bonds": 0}, "structure_from_the_learned_potentials": {"cell_angstrom": [10.5, 10.5, 30.0], "elements": "O O O O Si O O Si O Si O Si O O O O O Si Si O O Si Si Si O Si O O O Si O O O Si Si O O O Si O Si O O Si O Si O O Si O O O O O Si O O O O O O Si O Si Si O O O Si O O Si O O Hf O O O O O Hf O Hf Hf O O O Hf Hf O Hf Hf O O Hf Hf O O O O O O O O O Hf O O Hf Hf O O O O O O O Hf O O O Hf Hf Hf O Hf Hf O O O Hf O O O Hf O O O Hf O Hf O Hf O W Lu O O O O O W O O O O O O O O W W O O O O O O W O W Lu O", "tags": "11101010110011101010101001111111010100000111000000000001100111001111000111221212221211212222211111112212122121221211212111211122221221122111212211111111111111111111111111111", "positions_angstrom": [[2.879, 5.614, 11.251], [7.745, 8.337, 9.521], [7.368, 1.863, 12.242], [5.884, 2.443, 5.391], [0.606, 0.534, 10.859], [0.564, 1.267, 5.306], [3.359, 2.16, 14.119], [8.22, 1.629, 8.191], [8.699, 5.992, 9.405], [4.041, 5.238, 10.189], [4.979, 0.571, 7.156], [3.121, 4.092, 7.574], [5.859, 0.174, 13.708], [0.722, 9.799, 9.628], [1.132, 3.802, 13.33], [8.508, 2.124, 5.151], [6.69, 7.542, 11.978], [9.2, 8.319, 5.768], [1.514, 8.562, 8.926], [8.0, 7.351, 5.162], [6.608, 10.099, 11.181], [5.835, 0.018, 8.409], [8.122, 7.356, 12.814], [1.862, 1.843, 8.668], [3.276, 1.653, 5.522], [4.386, 7.847, 8.921], [8.322, 1.84, 9.723], [3.178, 5.011, 8.855], [0.319, 5.086, 10.773], [1.406, 6.244, 10.942], [8.724, 3.777, 11.173], [1.121, 7.155, 9.635], [7.012, 6.582, 7.439], [9.208, 5.266, 10.812], [3.934, 6.487, 6.061], [3.086, 8.692, 9.364], [9.583, 1.3, 7.388], [5.411, 6.386, 5.366], [4.66, 1.943, 6.341], [0.157, 7.94, 5.119], [6.974, 6.236, 5.838], [9.776, 1.134, 11.669], [3.167, 1.949, 9.62], [8.6, 2.181, 11.249], [1.915, 0.639, 7.576], [9.534, 1.0, 5.784], [1.792, 3.168, 7.706], [2.84, 7.321, 5.201], [8.152, 7.243, 8.399], [7.395, 0.229, 8.003], [2.162, 9.77, 5.316], [4.149, 7.168, 7.502], [7.429, 4.682, 5.52], [3.195, 5.057, 6.286], [1.643, 8.293, 5.698], [5.618, 1.292, 9.429], [4.864, 6.636, 9.92], [9.048, 9.944, 5.517], [7.467, 2.858, 7.433], [8.841, 6.058, 12.18], [9.587, 4.983, 15.467], [6.178, 0.762, 12.262], [4.41, 3.12, 7.43], [1.981, 0.748, 5.931], [4.604, 2.195, 10.297], [0.655, 1.73, 9.697], [5.481, 9.022, 8.789], [4.842, 3.838, 10.462], [7.337, 3.072, 5.825], [9.196, 7.953, 7.371], [1.437, 8.235, 7.295], [7.412, 8.717, 11.06], [7.33, 0.68, 21.046], [0.424, 8.609, 21.1], [2.185, 0.509, 24.453], [0.433, 6.908, 24.877], [5.804, 3.265, 19.311], [2.188, 9.756, 22.869], [0.468, 0.637, 21.036], [5.686, 9.763, 22.866], [9.184, 0.51, 24.451], [5.686, 7.236, 23.066], [9.215, 9.972, 20.758], [5.685, 0.513, 24.45], [9.17, 8.628, 19.253], [7.62, 10.452, 16.509], [5.685, 1.986, 23.06], [7.526, 2.114, 19.64], [7.436, 8.35, 23.349], [7.436, 4.468, 24.822], [5.685, 5.762, 24.454], [0.437, 3.096, 23.351], [3.936, 4.467, 24.826], [0.421, 2.317, 17.468], [7.467, 7.309, 19.535], [0.313, 2.083, 19.567], [1.187, 5.735, 17.776], [3.978, 5.974, 21.237], [0.407, 3.425, 21.23], [0.611, 5.888, 20.56], [0.435, 4.466, 24.822], [9.186, 7.231, 23.056], [0.924, 9.756, 11.984], [7.438, 6.91, 24.876], [9.117, 0.859, 19.253], [7.436, 3.1, 23.348], [2.185, 7.228, 23.063], [5.56, 8.747, 19.2], [3.934, 8.348, 23.353], [9.226, 4.8, 20.745], [7.436, 9.718, 24.824], [0.434, 9.715, 24.82], [7.45, 3.386, 21.242], [2.185, 1.979, 23.062], [3.916, 0.615, 20.377], [3.926, 8.69, 21.204], [3.933, 6.908, 24.881], [5.741, 4.775, 20.793], [9.186, 1.982, 23.062], [2.984, 0.744, 16.557], [4.015, 3.362, 21.124], [2.222, 4.659, 20.809], [3.935, 3.099, 23.351], [4.026, 7.261, 19.687], [7.466, 5.896, 21.079], [2.061, 9.848, 20.592], [2.185, 5.759, 24.455], [5.685, 4.514, 22.868], [3.935, 1.659, 24.877], [3.937, 9.717, 24.826], [3.994, 2.337, 19.296], [7.434, 1.66, 24.875], [9.183, 9.759, 22.866], [2.143, 3.109, 19.448], [5.648, 10.044, 20.782], [9.186, 4.508, 22.865], [0.435, 1.657, 24.88], [7.372, 8.632, 21.143], [0.255, 7.299, 19.078], [9.131, 3.367, 19.328], [9.185, 5.762, 24.449], [4.039, 6.203, 16.735], [0.436, 8.345, 23.348], [2.188, 4.508, 22.87], [2.994, 4.948, 17.255], [4.09, 0.166, 14.714], [1.146, 7.162, 12.253], [0.992, 7.078, 14.719], [2.649, 9.272, 14.01], [10.099, 7.303, 17.006], [1.896, 4.662, 15.784], [1.692, 2.205, 13.524], [5.741, 6.189, 19.273], [8.142, 7.508, 14.391], [1.78, 1.392, 11.909], [6.099, 0.677, 18.721], [3.862, 3.367, 17.439], [5.0, 9.558, 16.399], [3.113, 5.478, 19.096], [9.036, 6.103, 19.159], [1.214, 0.829, 16.84], [0.411, 5.927, 15.95], [10.257, 9.306, 14.288], [4.801, 1.521, 11.762], [1.638, 0.516, 18.82], [2.207, 8.218, 19.231], [0.211, 9.892, 16.791], [7.248, 8.098, 17.472], [1.1, 8.648, 13.355], [8.776, 8.67, 11.983], [6.352, 9.704, 17.477], [8.928, 8.726, 15.882], [0.887, 1.341, 14.975]]}, "structure_after_r2SCAN": {"cell_angstrom": [10.5, 10.5, 30.0], "elements": "O O O O Si O O Si O Si O Si O O O O O Si Si O O Si Si Si O Si O O O Si O O O Si Si O O O Si O Si O O Si O Si O O Si O O O O O Si O O O O O O Si O Si Si O O O Si O O Si O O Hf O O O O O Hf O Hf Hf O O O Hf Hf O Hf Hf O O Hf Hf O O O O O O O O O Hf O O Hf Hf O O O O O O O Hf O O O Hf Hf Hf O Hf Hf O O O Hf O O O Hf O O O Hf O Hf O Hf O W Lu O O O O O W O O O O O O O O W W O O O O O O W O W Lu O", "tags": "11101010110011101010101001111111010100000111000000000001100111001111000111221212221211212222211111112212122121221211212111211122221221122111212211111111111111111111111111111", "positions_angstrom": [[2.882, 5.594, 11.251], [7.743, 8.318, 9.545], [7.369, 1.821, 12.251], [5.884, 2.443, 5.391], [0.599, 0.497, 10.849], [0.564, 1.267, 5.306], [3.338, 1.926, 14.183], [8.22, 1.629, 8.191], [8.703, 5.983, 9.401], [4.051, 5.229, 10.185], [4.979, 0.571, 7.156], [3.121, 4.092, 7.574], [5.845, 0.13, 13.709], [0.731, 9.763, 9.654], [1.237, 3.642, 13.359], [8.508, 2.124, 5.151], [6.656, 7.5, 11.984], [9.2, 8.319, 5.768], [1.526, 8.536, 8.923], [8.0, 7.351, 5.162], [6.583, 10.064, 11.2], [5.835, 0.018, 8.409], [8.078, 7.293, 12.821], [1.862, 1.843, 8.668], [3.276, 1.653, 5.522], [4.394, 7.841, 8.919], [8.338, 1.799, 9.731], [3.177, 5.003, 8.862], [0.309, 5.033, 10.76], [1.402, 6.186, 10.92], [8.691, 3.757, 11.171], [1.134, 7.126, 9.636], [7.012, 6.582, 7.439], [9.197, 5.239, 10.797], [3.934, 6.487, 6.061], [3.09, 8.676, 9.377], [9.583, 1.3, 7.388], [5.411, 6.386, 5.366], [4.66, 1.943, 6.341], [0.157, 7.94, 5.119], [6.974, 6.236, 5.838], [9.801, 1.145, 11.696], [3.16, 1.954, 9.632], [8.594, 2.16, 11.254], [1.915, 0.639, 7.576], [9.534, 1.0, 5.784], [1.792, 3.168, 7.706], [2.84, 7.321, 5.201], [8.152, 7.243, 8.399], [7.395, 0.229, 8.003], [2.162, 9.77, 5.316], [4.149, 7.168, 7.502], [7.429, 4.682, 5.52], [3.195, 5.057, 6.286], [1.643, 8.293, 5.698], [5.62, 1.284, 9.438], [4.869, 6.628, 9.918], [9.048, 9.944, 5.517], [7.467, 2.858, 7.433], [8.834, 6.025, 12.175], [9.594, 4.804, 15.545], [6.16, 0.742, 12.266], [4.41, 3.12, 7.43], [1.981, 0.748, 5.931], [4.604, 2.189, 10.296], [0.661, 1.705, 9.705], [5.483, 9.02, 8.789], [4.848, 3.828, 10.463], [7.337, 3.072, 5.825], [9.196, 7.953, 7.371], [1.437, 8.235, 7.295], [7.388, 8.684, 11.08], [7.332, 0.516, 21.154], [0.445, 8.452, 21.216], [2.199, 0.358, 24.553], [0.447, 6.756, 24.978], [5.79, 3.064, 19.431], [2.203, 9.604, 22.969], [0.49, 0.466, 21.133], [5.7, 9.612, 22.966], [9.198, 0.359, 24.551], [5.7, 7.085, 23.166], [9.239, 9.791, 20.852], [5.699, 0.362, 24.55], [9.199, 8.443, 19.353], [7.617, 10.263, 16.563], [5.699, 1.835, 23.16], [7.53, 1.93, 19.739], [7.45, 8.198, 23.449], [7.45, 4.316, 24.922], [5.699, 5.611, 24.554], [0.451, 2.944, 23.451], [3.951, 4.315, 24.926], [0.459, 2.159, 17.577], [7.494, 7.122, 19.631], [0.338, 1.896, 19.654], [1.236, 5.606, 17.831], [3.98, 5.805, 21.341], [0.416, 3.258, 21.338], [0.631, 5.713, 20.623], [0.45, 4.314, 24.923], [9.2, 7.08, 23.157], [0.825, 9.685, 12.021], [7.453, 6.758, 24.976], [9.132, 0.679, 19.368], [7.45, 2.948, 23.449], [2.2, 7.077, 23.163], [5.564, 8.563, 19.288], [3.948, 8.196, 23.453], [9.249, 4.618, 20.828], [7.45, 9.566, 24.924], [0.448, 9.564, 24.92], [7.464, 3.214, 21.342], [2.2, 1.827, 23.162], [3.943, 0.446, 20.507], [3.954, 8.515, 21.306], [3.947, 6.757, 24.981], [5.747, 4.594, 20.885], [9.201, 1.83, 23.162], [2.947, 0.505, 16.576], [4.013, 3.196, 21.239], [2.238, 4.508, 20.904], [3.949, 2.948, 23.451], [4.038, 7.085, 19.788], [7.488, 5.715, 21.17], [2.078, 9.687, 20.652], [2.199, 5.608, 24.555], [5.699, 4.363, 22.968], [3.949, 1.507, 24.977], [3.951, 9.565, 24.926], [3.967, 2.15, 19.413], [7.448, 1.509, 24.975], [9.197, 9.608, 22.966], [2.142, 2.962, 19.565], [5.664, 9.861, 20.872], [9.2, 4.357, 22.965], [0.449, 1.505, 24.981], [7.388, 8.457, 21.238], [0.275, 7.105, 19.113], [9.139, 3.185, 19.428], [9.199, 5.61, 24.549], [4.106, 5.92, 16.785], [0.45, 8.193, 23.448], [2.202, 4.356, 22.97], [3.006, 4.736, 17.338], [4.112, -0.063, 14.758], [1.109, 7.066, 12.262], [0.911, 6.913, 14.735], [2.611, 9.137, 13.999], [10.095, 7.117, 17.073], [1.901, 4.493, 15.857], [1.695, 2.016, 13.543], [5.757, 6.014, 19.392], [8.088, 7.402, 14.407], [1.821, 1.254, 11.906], [6.13, 0.465, 18.808], [3.819, 3.125, 17.538], [5.016, 9.353, 16.465], [3.162, 5.279, 19.178], [9.056, 5.917, 19.248], [1.187, 0.682, 16.842], [0.423, 5.757, 15.99], [10.24, 9.167, 14.366], [4.798, 1.516, 11.766], [1.701, 0.362, 18.918], [2.221, 8.03, 19.33], [0.181, 9.749, 16.903], [7.259, 7.906, 17.574], [1.041, 8.55, 13.343], [8.738, 8.628, 12.032], [6.369, 9.513, 17.552], [8.93, 8.54, 15.927], [0.834, 1.213, 15.033]]}, "run_times": ["melt and quench of 2 cells with the learned potential PET-MAD, 64 runs (173 atoms): 2,756 to 6,761 s each on 4 vCPUs (AMD EPYC, Intel Xeon).", "r²SCAN relaxation, 127 runs (173 atoms): 136 to 1,190 s each on 16 vCPUs (AMD EPYC, Intel Xeon).", "HSE06 single point, 4 runs (173 atoms): 491 to 932 s each on 16 vCPUs (AMD EPYC, Intel Xeon)."]}